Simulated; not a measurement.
{"series": "Crystals in Fm-3m with 1 Bi and 1 X in the primitive cell: Hall coefficients", "what_changes": "the element X, and at times its site or the structure's type", "about": "These values are gathered from the members' own records, and the series may have further members that aren't given here. A pair of members is compared in the methods that have both. The methods disagree on it if two put it in opposite orders, each by more than any stated margin, and it's otherwise too close to tell if one is within that margin. Signs are counted likewise. A percentage is null where the mean size is within the margin. Agreement between methods doesn't show that they're right.", "quantities": [{"quantity": "the mean weak-field Hall coefficient at 295 K, for equal mean free paths, in 1e-10 m³/C", "methods_and_checks": ["Plane-wave PAW DFT, on perfect crystals at zero pressure, some of which may really be disordered, or stable only at another pressure or temperature. The main method is r²SCAN. Every method takes the main one's 0 K lattice. The transport is semiclassical, and the scattering isn't calculated: all states are assumed to have equal paths. The mean is a third of the Hall tensor's trace, and is negative for electrons. Our Hall coefficients missed their lab check, which was fixed beforehand for equal paths. In 15 nonmagnetic compounds at room temperature, two of them silicides and none an aluminide, the main method's differed from the measured ones by a median 59%, with one sign wrong, and 5 of 14 elements' signs were wrong too. For equal times the compounds' differed by 57%, with no sign wrong. With the phonons' own scattering they differed by 39%, with no sign wrong, in the 14 that gave a value. Most of the measurements are of films or were read off figures, and three doubtful ones were left out. Other studies of three of our worst misses, which we looked for only afterwards, differ from those used by up to tenfold and lie nearer to ours, so these figures may overstate our errors up to twofold."], "members": [{"member": "ScBi (Fm-3m)", "note": "Dispersion may matter to its structure, and was left out, so any weakly bound layers or chains may lie too far apart. The mean Hall coefficient's sign depends on the scattering: r²SCAN's for equal paths is the opposite of that for equal times and the phonons' own scattering in r²SCAN, PBEsol and RPBE, and so may be wrong. In r²SCAN its bands' parts of the mean Hall coefficient for equal paths nearly cancel, so unequal scattering could change even its sign.", "r²SCAN": -6.4, "PBEsol": -4.96, "LAK": -5.81, "HSE06": -7.36, "r²SCAN with spin–orbit coupling": -9.2}, {"member": "YBi (Fm-3m)", "note": "Dispersion may matter to its structure, and was left out, so any weakly bound layers or chains may lie too far apart. The mean Hall coefficient's sign depends on the scattering: r²SCAN's for equal paths is the opposite of that for equal times and the phonons' own scattering in r²SCAN, PBEsol and RPBE, and so may be wrong. In r²SCAN its bands' parts of the mean Hall coefficient for equal paths nearly cancel, so unequal scattering could change even its sign.", "r²SCAN": -12.1, "PBEsol": -8.03, "LAK": -9.79, "HSE06": -13.6, "r²SCAN with spin–orbit coupling": -13.5}, {"member": "LaBi (Fm-3m)", "note": "Dispersion may matter to its structure, and was left out, so any weakly bound layers or chains may lie too far apart. In r²SCAN, LAK and HSE06 its Fermi surface is small, so a slight shift of its bands or slight doping could change these values greatly. The mean Hall coefficient's sign depends on the scattering: r²SCAN's for equal paths is the opposite of that for the phonons' own scattering in PBEsol, and so may be wrong. In r²SCAN its bands' parts of the mean Hall coefficient for equal paths nearly cancel, so unequal scattering could change even its sign.", "r²SCAN": -81.2, "PBEsol": -26.2, "LAK": -35.9, "HSE06": -38.2, "r²SCAN with spin–orbit coupling": -31.9}, {"member": "LuBi (Fm-3m)", "note": "Dispersion may matter to its structure, and was left out, so any weakly bound layers or chains may lie too far apart. The mean Hall coefficient's sign depends on the scattering: r²SCAN's for equal paths is the opposite of that for equal times and the phonons' own scattering in r²SCAN, PBEsol and RPBE, and so may be wrong. In r²SCAN its bands' parts of the mean Hall coefficient for equal paths nearly cancel, so unequal scattering could change even its sign.", "r²SCAN": -10.4, "PBEsol": -6.7, "LAK": -8.71, "HSE06": -12.0, "r²SCAN with spin–orbit coupling": -11.9}], "agreement": {"margin": 0.05, "all methods": {"on_each_member's_sign": {"agree": 4, "disagree": 0}, "on_each_pair's_order": {"agree": 6, "disagree": 0}}, "PBEsol against r²SCAN": {"on_each_member's_sign": {"agree": 4, "disagree": 0}, "on_each_pair's_order": {"agree": 6, "disagree": 0}, "mean_difference": 16.1, "mean_absolute_difference_as_percent_of_the_mean_size": 58.3, "mean_absolute_difference_in_changes_between_members_as_percent_of_their_mean_size": 71.2}, "LAK against r²SCAN": {"on_each_member's_sign": {"agree": 4, "disagree": 0}, "on_each_pair's_order": {"agree": 6, "disagree": 0}, "mean_difference": 12.5, "mean_absolute_difference_as_percent_of_the_mean_size": 45.3, "mean_absolute_difference_in_changes_between_members_as_percent_of_their_mean_size": 59.6}, "HSE06 against r²SCAN": {"on_each_member's_sign": {"agree": 4, "disagree": 0}, "on_each_pair's_order": {"agree": 6, "disagree": 0}, "mean_difference": 9.73, "mean_absolute_difference_as_percent_of_the_mean_size": 42.7, "mean_absolute_difference_in_changes_between_members_as_percent_of_their_mean_size": 59.4}, "r²SCAN with spin–orbit coupling against r²SCAN": {"on_each_member's_sign": {"agree": 4, "disagree": 0}, "on_each_pair's_order": {"agree": 6, "disagree": 0}, "mean_difference": 10.9, "mean_absolute_difference_as_percent_of_the_mean_size": 50.0, "mean_absolute_difference_in_changes_between_members_as_percent_of_their_mean_size": 69.2}}}, {"quantity": "the mean weak-field Hall coefficient at 295 K, for equal relaxation times, in 1e-10 m³/C", "methods_and_checks": ["Plane-wave PAW DFT, on perfect crystals at zero pressure, some of which may really be disordered, or stable only at another pressure or temperature. The main method is r²SCAN. Every method takes the main one's 0 K lattice. The transport is semiclassical, and the scattering isn't calculated: all states are assumed to have equal times. The mean is a third of the Hall tensor's trace, and is negative for electrons. Our Hall coefficients missed their lab check, which was fixed beforehand for equal paths. In 15 nonmagnetic compounds at room temperature, two of them silicides and none an aluminide, the main method's differed from the measured ones by a median 59%, with one sign wrong, and 5 of 14 elements' signs were wrong too. For equal times the compounds' differed by 57%, with no sign wrong. With the phonons' own scattering they differed by 39%, with no sign wrong, in the 14 that gave a value. Most of the measurements are of films or were read off figures, and three doubtful ones were left out. Other studies of three of our worst misses, which we looked for only afterwards, differ from those used by up to tenfold and lie nearer to ours, so these figures may overstate our errors up to twofold."], "members": [{"member": "ScBi (Fm-3m)", "note": "Dispersion may matter to its structure, and was left out, so any weakly bound layers or chains may lie too far apart. The mean Hall coefficient's sign depends on the scattering: r²SCAN's for equal paths is the opposite of that for equal times and the phonons' own scattering in r²SCAN, PBEsol and RPBE, and so may be wrong. In r²SCAN its bands' parts of the mean Hall coefficient for equal paths nearly cancel, so unequal scattering could change even its sign.", "r²SCAN": 15.9, "PBEsol": 6.99, "LAK": 11.8, "HSE06": 21.1, "r²SCAN with spin–orbit coupling": 2.92}, {"member": "YBi (Fm-3m)", "note": "Dispersion may matter to its structure, and was left out, so any weakly bound layers or chains may lie too far apart. The mean Hall coefficient's sign depends on the scattering: r²SCAN's for equal paths is the opposite of that for equal times and the phonons' own scattering in r²SCAN, PBEsol and RPBE, and so may be wrong. In r²SCAN its bands' parts of the mean Hall coefficient for equal paths nearly cancel, so unequal scattering could change even its sign.", "r²SCAN": 18.2, "PBEsol": 6.72, "LAK": 11.8, "HSE06": 20.3, "r²SCAN with spin–orbit coupling": 4.36}, {"member": "LaBi (Fm-3m)", "note": "Dispersion may matter to its structure, and was left out, so any weakly bound layers or chains may lie too far apart. In r²SCAN, LAK and HSE06 its Fermi surface is small, so a slight shift of its bands or slight doping could change these values greatly. The mean Hall coefficient's sign depends on the scattering: r²SCAN's for equal paths is the opposite of that for the phonons' own scattering in PBEsol, and so may be wrong. In r²SCAN its bands' parts of the mean Hall coefficient for equal paths nearly cancel, so unequal scattering could change even its sign.", "r²SCAN": -150.0, "PBEsol": -46.5, "LAK": -52.3, "HSE06": -34.8, "r²SCAN with spin–orbit coupling": -8.19}, {"member": "LuBi (Fm-3m)", "note": "Dispersion may matter to its structure, and was left out, so any weakly bound layers or chains may lie too far apart. The mean Hall coefficient's sign depends on the scattering: r²SCAN's for equal paths is the opposite of that for equal times and the phonons' own scattering in r²SCAN, PBEsol and RPBE, and so may be wrong. In r²SCAN its bands' parts of the mean Hall coefficient for equal paths nearly cancel, so unequal scattering could change even its sign.", "r²SCAN": 21.6, "PBEsol": 10.8, "LAK": 16.7, "HSE06": 23.7, "r²SCAN with spin–orbit coupling": 7.53}], "agreement": {"margin": 0.05, "all methods": {"on_each_member's_sign": {"agree": 4, "disagree": 0}, "on_each_pair's_order": {"agree": 5, "disagree": 1}}, "PBEsol against r²SCAN": {"on_each_member's_sign": {"agree": 4, "disagree": 0}, "on_each_pair's_order": {"agree": 5, "disagree": 1}, "mean_difference": 18.1, "mean_absolute_difference_as_percent_of_the_mean_size": 65.5, "mean_absolute_difference_in_changes_between_members_as_percent_of_their_mean_size": 67.1}, "LAK against r²SCAN": {"on_each_member's_sign": {"agree": 4, "disagree": 0}, "on_each_pair's_order": {"agree": 5, "disagree": 0, "too_close_to_tell": 1}, "mean_difference": 20.6, "mean_absolute_difference_as_percent_of_the_mean_size": 55.0, "mean_absolute_difference_in_changes_between_members_as_percent_of_their_mean_size": 60.5}, "HSE06 against r²SCAN": {"on_each_member's_sign": {"agree": 4, "disagree": 0}, "on_each_pair's_order": {"agree": 5, "disagree": 1}, "mean_difference": 31.2, "mean_absolute_difference_as_percent_of_the_mean_size": 60.6, "mean_absolute_difference_in_changes_between_members_as_percent_of_their_mean_size": 66.2}, "r²SCAN with spin–orbit coupling against r²SCAN": {"on_each_member's_sign": {"agree": 4, "disagree": 0}, "on_each_pair's_order": {"agree": 6, "disagree": 0}, "mean_difference": 25.2, "mean_absolute_difference_as_percent_of_the_mean_size": 88.8, "mean_absolute_difference_in_changes_between_members_as_percent_of_their_mean_size": 90.6}}}, {"quantity": "the mean weak-field Hall coefficient at 295 K, for the phonons' own scattering, in 1e-10 m³/C", "methods_and_checks": ["Plane-wave PAW DFT, on perfect crystals at zero pressure, some of which may really be disordered, or stable only at another pressure or temperature. The main method is r²SCAN. The linearised Boltzmann equation was solved at 295 K, at each functional's own 0 K lattice and without spin–orbit coupling, with harmonic phonons and their couplings from density-functional perturbation theory. It leaves out thermal expansion, anharmonicity, defects and all other scattering. The mean is a third of the Hall tensor's trace, and is negative for electrons. Our Hall coefficients missed their lab check, which was fixed beforehand for equal paths. In 15 nonmagnetic compounds at room temperature, two of them silicides and none an aluminide, the main method's differed from the measured ones by a median 59%, with one sign wrong, and 5 of 14 elements' signs were wrong too. For equal times the compounds' differed by 57%, with no sign wrong. With the phonons' own scattering they differed by 39%, with no sign wrong, in the 14 that gave a value. Most of the measurements are of films or were read off figures, and three doubtful ones were left out. Other studies of three of our worst misses, which we looked for only afterwards, differ from those used by up to tenfold and lie nearer to ours, so these figures may overstate our errors up to twofold."], "members": [{"member": "ScBi (Fm-3m)", "note": "Dispersion may matter to its structure, and was left out, so any weakly bound layers or chains may lie too far apart.", "r²SCAN": 9.27, "PBEsol": 7.54, "RPBE": 9.9}, {"member": "YBi (Fm-3m)", "note": "Dispersion may matter to its structure, and was left out, so any weakly bound layers or chains may lie too far apart.", "r²SCAN": 10.5, "PBEsol": 11.5, "RPBE": 13.4}, {"member": "LaBi (Fm-3m)", "note": "Dispersion may matter to its structure, and was left out, so any weakly bound layers or chains may lie too far apart. In r²SCAN, LAK and HSE06 its Fermi surface is small, so a slight shift of its bands or slight doping could change these values greatly. In PBEsol the program puts the Hall tensor's numerical error at over 5%. In r²SCAN the resistivity hadn't converged with the scattering's mesh. With the phonons' scattering, the methods disagree on the mean Hall coefficient's sign.", "r²SCAN": -112.0, "PBEsol": 3.69, "RPBE": -31.6}, {"member": "LuBi (Fm-3m)", "note": "Dispersion may matter to its structure, and was left out, so any weakly bound layers or chains may lie too far apart.", "r²SCAN": 15.2, "PBEsol": 14.8, "RPBE": 20.7}], "agreement": {"margin": 0.05, "all methods": {"on_each_member's_sign": {"agree": 3, "disagree": 1}, "on_each_pair's_order": {"agree": 6, "disagree": 0}}, "PBEsol against r²SCAN": {"on_each_member's_sign": {"agree": 3, "disagree": 1}, "on_each_pair's_order": {"agree": 6, "disagree": 0}, "mean_difference": 28.6, "mean_absolute_difference_as_percent_of_the_mean_size": 80.8, "mean_absolute_difference_in_changes_between_members_as_percent_of_their_mean_size": 92.4}, "RPBE against r²SCAN": {"on_each_member's_sign": {"agree": 4, "disagree": 0}, "on_each_pair's_order": {"agree": 6, "disagree": 0}, "mean_difference": 22.4, "mean_absolute_difference_as_percent_of_the_mean_size": 60.8, "mean_absolute_difference_in_changes_between_members_as_percent_of_their_mean_size": 63.2}}}, {"quantity": "the transverse magnetoresistance at 295 K, in 10 T and for a path of 10 nm, in %", "methods_and_checks": ["Plane-wave PAW DFT, on perfect crystals at zero pressure, some of which may really be disordered, or stable only at another pressure or temperature. The main method is r²SCAN. Every method takes the main one's 0 K lattice. The transport is semiclassical, and the scattering isn't calculated: all states are assumed to have equal paths. It's a mean over three axes at right angles, and has no lab check."], "members": [{"member": "ScBi (Fm-3m)", "note": "Dispersion may matter to its structure, and was left out, so any weakly bound layers or chains may lie too far apart.", "r²SCAN": 1.3, "PBEsol": 1.2, "LAK": 1.2, "HSE06": 1.4, "r²SCAN with spin–orbit coupling": 1.0}, {"member": "YBi (Fm-3m)", "note": "Dispersion may matter to its structure, and was left out, so any weakly bound layers or chains may lie too far apart.", "r²SCAN": 1.8, "PBEsol": 1.4, "LAK": 1.6, "HSE06": 1.9, "r²SCAN with spin–orbit coupling": 1.2}, {"member": "LaBi (Fm-3m)", "note": "Dispersion may matter to its structure, and was left out, so any weakly bound layers or chains may lie too far apart. In r²SCAN, LAK and HSE06 its Fermi surface is small, so a slight shift of its bands or slight doping could change these values greatly.", "r²SCAN": 7.2, "PBEsol": 3.4, "LAK": 4.8, "HSE06": 4.7, "r²SCAN with spin–orbit coupling": 2.3}, {"member": "LuBi (Fm-3m)", "note": "Dispersion may matter to its structure, and was left out, so any weakly bound layers or chains may lie too far apart.", "r²SCAN": 1.6, "PBEsol": 1.4, "LAK": 1.5, "HSE06": 1.7, "r²SCAN with spin–orbit coupling": 1.2}], "agreement": {"margin": 0.01, "all methods": {"on_each_member's_sign": {"agree": 4, "disagree": 0}, "on_each_pair's_order": {"agree": 5, "disagree": 0, "too_close_to_tell": 1}}, "PBEsol against r²SCAN": {"on_each_member's_sign": {"agree": 4, "disagree": 0}, "on_each_pair's_order": {"agree": 5, "disagree": 0, "too_close_to_tell": 1}, "mean_difference": -1.13, "mean_absolute_difference_as_percent_of_the_mean_size": 37.8, "mean_absolute_difference_in_changes_between_members_as_percent_of_their_mean_size": 63.1}, "LAK against r²SCAN": {"on_each_member's_sign": {"agree": 4, "disagree": 0}, "on_each_pair's_order": {"agree": 6, "disagree": 0}, "mean_difference": -0.7, "mean_absolute_difference_as_percent_of_the_mean_size": 23.5, "mean_absolute_difference_in_changes_between_members_as_percent_of_their_mean_size": 39.1}, "HSE06 against r²SCAN": {"on_each_member's_sign": {"agree": 4, "disagree": 0}, "on_each_pair's_order": {"agree": 6, "disagree": 0}, "mean_difference": -0.55, "mean_absolute_difference_as_percent_of_the_mean_size": 23.5, "mean_absolute_difference_in_changes_between_members_as_percent_of_their_mean_size": 43.6}, "r²SCAN with spin–orbit coupling against r²SCAN": {"on_each_member's_sign": {"agree": 4, "disagree": 0}, "on_each_pair's_order": {"agree": 5, "disagree": 0, "too_close_to_tell": 1}, "mean_difference": -1.55, "mean_absolute_difference_as_percent_of_the_mean_size": 52.1, "mean_absolute_difference_in_changes_between_members_as_percent_of_their_mean_size": 78.2}}}]}